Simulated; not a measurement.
{"formula": "AuVI6", "space_group": "C2/m", "property": "relaxed structure and formation energy", "method": {"name": "r²SCAN+U+rVV10 (U = 1 eV on V)", "program": "dft", "known_error": "On oxides and halides with a U in our tests, it missed measured formation enthalpies by 0.03 eV per atom and volumes by 2% on average. Its competing phases and elements may have used any of our builds. Put on one zero, their energies agreed within 0.13 meV per atom in nine of ten, but about one magnetic run in fifty ended in another state."}, "notes": ["A learned potential took the relaxation's first steps, and DFT finished it. No distortion of lower symmetry was looked for, except any that an order of spins or orbitals brings, so the crystal may be unstable against one.", "The values with spin–orbit coupling rest on a further run, with no atom moved and the spins started along c. All the others leave it out.", "The hull is built from a list of measured and predicted phases of these elements, in the same method. Most of those were relaxed by a learned potential and then loosely by DFT, which in a few left the potential's cell as it was.", "The energies of the metals with a U, and of O₂, F₂ and Cl₂, each have a shift that is fitted to measured formation enthalpies.", "The states at the Fermi level are averaged over about 0.1 eV.", "A label such as I1 counts that element's sites, in the structure's order.", "The formation energy is relative to fcc Au, V's fitted energy and solid I₂.", "Our list of phases has no other structure of this formula, so none was compared.", "r²SCAN+U+rVV10 can choose the wrong magnetic order, or give one to a crystal that really has none."], "caution": "Some of these results are doubtful; see the notes after them.", "structure": {"cell": {"a": 7.332, "b": 11.469, "c": 7.912, "beta": 121.61}, "sites": [["Au", "2a", 0, 0, 0], ["V", "2c", 0, 0, 0.5], ["I", "4i", 0.4324, 0, 0.7174], ["I", "8j", 0.0072, 0.1657, 0.2424]], "relaxed_in": "r²SCAN+U+rVV10 (U = 1 eV on V)", "before_relaxation": {"source": "a calculated one from the Alexandria database", "space_group": "C2/m", "cell": {"a": 7.726, "b": 11.837, "c": 7.977, "beta": 118.51}, "sites": [["Au", "2a", 0, 0, 0], ["V", "2c", 0, 0, 0.5], ["I", "4i", 0.3904, 0, 0.6912], ["I", "8j", 0.0101, 0.1618, 0.2478]]}}, "values": {"formation_energy_eV_per_atom": -0.258, "energy_above_hull_meV_per_atom": 59, "band_gap_eV": 0.0, "states_at_fermi_level_per_eV_per_atom": 0.43, "unenhanced_sommerfeld_coefficient_mJ_per_K2_per_mol_of_atoms": 1.02, "density_g_per_cm3": 5.92, "volume_Å3_per_atom": 35.41, "magnetic_order": "antiferromagnetic", "kind_of_order_is_decided_in_this_method": false, "net_moment_μB_per_formula_unit": 0.0, "formation_energy_with_spin_orbit_eV_per_atom": -0.251, "band_gap_with_spin_orbit_eV": 0.0, "states_at_fermi_level_with_spin_orbit_per_eV_per_atom": 0.46, "dimensions_of_bonding": 1, "is_polar": false, "nearest_neighbours_Å": {"Au–I": 2.68, "V–I": 2.7}, "neighbours": {"Au": "6 I (4 at 2.68 and 2 at 3.54 Å) [AuI₄ square]", "V": "6 I (2 at 2.70 and 4 at 2.81 Å) [VI₆ octahedron, angles 85 to 95°]", "I1": "1 V at 2.70 Å and 1 Au at 3.54 Å (V–I–Au 180°)", "I2": "1 Au at 2.68 Å and 1 V at 2.81 Å (Au–I–V 92°)"}, "shortest_distances_of_other_pairs_Å": {"Au–V": 3.96}, "lowest_mixture_of_other_formulas": [{"formula": "AuI3", "space_group": "P2_1/c", "share_of_atoms": 0.5, "formation_energy_eV_per_atom": -0.049, "structure_is_by_analogy": true}, {"formula": "VI3", "space_group": "P-1", "share_of_atoms": 0.5, "formation_energy_eV_per_atom": -0.585, "structure_is_by_analogy": true}], "energy_above_that_mixture_meV_per_atom": 59}, "notes_on_the_results": {"notes": ["Through its 6 I, Au shares edges with 2 V, and corners with 2 V. Through its 6 I, V shares edges with 2 Au, and corners with 2 Au.", "The strongest bonds, judged by their lengths, form chains, and the shortest contact between those is Au–I at 3.54 Å.", "The magnetic order is undecided, since the lowest states are too close to rank with confidence.", "Occupations of the d shells' natural orbitals, out of 1 for each spin, with U = 1 eV on V: V, majority 0.99, 0.96, 0.41, 0.31, 0.27 and minority 0.26, 0.21, 0.08, 0.07, 0.03.", "The electrons with a U may settle in several states, and this is the lowest that a search found in this cell.", "The crystal comes out as a metal with its U, which suits insulators: a U favours moments, and an order of charges or orbitals that would open a gap can be missed."]}, "run_times": {"relaxation_and_ground_state": ["The learned potential PET-OMat, first guess at the structure, which DFT may not use (8 atoms): 13 s on 4 vCPUs (AMD EPYC).", "r²SCAN+U+rVV10 single point, 10 runs: from 21 s (8 atoms, 84 k-points, light settings) to 54 s (16 atoms, 12 k-points, spin-polarised, light settings) on 4 vCPUs (Intel Xeon), summing to 5.8 min.", "r²SCAN+U+rVV10 single point, 20 runs (spin-polarised, light settings): from 6 s (8 atoms, 96 k-points) to 65 s (32 atoms, 24 k-points) on 16 vCPUs, summing to 6.3 min.", "r²SCAN+U+rVV10 search for the lowest filling of the orbitals, 2 runs (8 k-points, spin-polarised, light settings): 91 s (8 atoms) and 1.8 min (16 atoms) on 4 vCPUs (Intel Xeon).", "r²SCAN+U+rVV10 relaxation, 4 runs (spin-polarised): from 18 s (8 atoms, 150 k-points, 6 steps) to 81 s (8 atoms, 360 k-points, 5 steps) on 16 vCPUs, summing to 3.0 min.", "r²SCAN+U+rVV10 single point with band energies (16 atoms, 180 k-points, bands at 148 k-points, spin-polarised): 2.9 min on 16 vCPUs (Intel Xeon).", "r²SCAN+U+rVV10 single point with density of states (16 atoms, 48 k-points, 384-point k-mesh for the density of states, spin-polarised): 87 s on 16 vCPUs (Intel Xeon).", "r²SCAN+U+rVV10+SOC single point with density of states (16 atoms, 48 k-points, 384-point k-mesh for the density of states): 1.7 min on 16 vCPUs (AMD EPYC).", "Together these used 4.7 vCPU-hours."]}}